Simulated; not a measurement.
{"material": "amorphous Si₄₅Al₂₃Zn₂₁Ba₁₁ oxide", "nominal_atomic_percent": {"Al": 8.97, "Ba": 4.29, "O": 61.01, "Si": 17.54, "Zn": 8.19}, "how_its_cells_were_made": "The learned potential PET-MAD-S 1.6 cooled 6 melts of about 100 atoms (starting temperature 3700 to 4400 K) at 81 to 96 K/ps, with its pressure corrected to DFT's, to 45% of their starting temperature, and then to 300 K in a few ps. VASP, in r²SCAN+rVV10 without spin, then relaxed each glass's atoms and volume at 0 K. Springs kept the hot anions from pairing. So fast a quench leaves more disorder than a real glass has, and the composition may really crystallise or unmix.", "cell": "Number 1 of 6. One cell's values scatter about the glass's.", "atoms_in_the_cell": {"Al": 10, "Ba": 4, "O": 63, "Si": 18, "Zn": 8}, "structure": {"method": "A learned potential's quench, last relaxed in r²SCAN+rVV10 by our DFT code.", "cubic_cell_side_angstrom": 11.442, "positions_angstrom": {"Al": [[9.29, 6.37, 7.15], [9.59, 5.71, 10.18], [3.56, 1.58, 9.14], [0.62, 10.24, 7.14], [3.48, 0.1, 4.21], [1.07, 6.95, 2.96], [0.69, 2.92, 0.7], [7.68, 4.36, 6.42], [2.49, 0.56, 1.85], [3.47, 9.57, 8.39]], "Ba": [[8.73, 9.17, 4.04], [9.37, 0.91, 1.31], [6.37, 7.33, 9.43], [9.08, 1.24, 7.55]], "O": [[2.19, 5.94, 3.91], [8.5, 9.74, 0.01], [6.48, 4.59, 9.84], [4.07, 3.73, 0.62], [6.13, 8.57, 0.07], [4.72, 10.17, 7.35], [8.21, 6.39, 11.04], [7.08, 10.13, 2.22], [3.49, 2.25, 7.54], [9.13, 4.14, 9.61], [2.42, 6.11, 6.56], [10.79, 9.27, 7.88], [6.35, 5.79, 1.38], [0.62, 10.58, 5.4], [1.53, 4.51, 0.02], [6.92, 1.45, 3.59], [3.71, 8.35, 5.67], [6.96, 11.09, 9.74], [3.96, 7.65, 8.16], [10.74, 10.73, 3.08], [2.01, 10.97, 3.27], [4.76, 10.5, 4.71], [9.47, 4.75, 6.37], [9.86, 6.61, 8.72], [4.06, 0.88, 2.71], [10.76, 5.85, 11.44], [8.07, 7.82, 1.77], [0.48, 4.79, 5.58], [7.66, 2.11, 9.99], [10.84, 3.6, 1.64], [7.43, 6.1, 6.87], [8.72, 5.19, 2.0], [7.09, 3.74, 4.96], [6.93, 6.62, 4.3], [2.63, 1.21, 5.31], [3.78, 5.41, 10.24], [0.87, 10.07, 10.37], [8.88, 10.46, 6.43], [9.9, 3.94, 3.96], [2.97, 11.32, 9.27], [2.94, 3.8, 5.37], [11.0, 6.08, 2.96], [10.79, 2.43, 5.92], [0.81, 8.56, 3.61], [6.66, 1.01, 0.61], [1.88, 9.24, 7.77], [3.36, 9.08, 10.15], [1.53, 6.88, 1.26], [7.44, 3.34, 7.75], [5.26, 3.61, 3.24], [6.3, 8.53, 5.98], [0.01, 1.61, 11.26], [1.23, 6.88, 10.06], [9.2, 7.9, 6.38], [5.11, 1.53, 9.86], [0.37, 0.42, 7.79], [1.94, 2.22, 1.77], [5.03, 2.11, 5.37], [8.34, 9.14, 8.75], [2.81, 11.07, 0.49], [5.02, 6.2, 6.2], [9.59, 11.33, 9.71], [2.65, 2.78, 10.03]], "Si": [[3.05, 4.09, 10.84], [7.64, 3.6, 9.36], [7.89, 6.31, 1.16], [3.7, 7.07, 6.66], [2.03, 5.16, 5.28], [4.9, 9.46, 5.92], [2.45, 10.39, 10.56], [0.87, 6.12, 0.03], [3.56, 2.42, 5.99], [10.59, 3.93, 5.41], [10.2, 4.76, 2.56], [7.29, 9.09, 0.99], [8.38, 10.32, 9.94], [6.42, 6.91, 5.77], [0.61, 10.15, 3.79], [6.49, 1.05, 10.47], [6.12, 2.63, 4.27], [9.25, 9.22, 7.35]], "Zn": [[5.58, 4.71, 0.02], [0.5, 8.45, 9.23], [0.05, 0.39, 9.8], [3.75, 2.92, 2.31], [3.12, 7.14, 9.91], [6.02, 0.31, 2.28], [6.22, 5.26, 3.23], [0.79, 1.21, 6.04]]}}, "density": {"method": "The volume that VASP's r²SCAN+rVV10 gave after the learned potential's quench.", "known_error": "It was 4% from the measured density (root mean square) in 45 oxide glasses and dense films.", "g_per_cm3": 3.17}, "thermal_conductivity": {"method": "Calculated by the harmonic theory of Allen and Feldman, in r²SCAN+rVV10 without spin, by our plane-wave PAW DFT code. That relaxed the cell's atoms again at its volume, to 0.003 eV/Å, and found its force constants by perturbation theory, at 500 eV and Γ. They were interpolated to 4×4×4 wavevectors, with the long-ranged forces of the Born charges. A mode's diffusivity sums its couplings to the others by the heat flux, and we gave that sum's delta function a Gaussian's standard deviation of 1.3 meV, which is four spacings of the lower half of the modes. The modes have Bose–Einstein statistics, and the structure is frozen at every temperature. Anharmonicity, the long free paths of sound waves, any electrons' heat and a film's interfaces are left out.", "known_error": "It usually reads low, and it failed its check on films. For about 55 bulk oxide glasses at room temperature, it gave a median 0.8 of the measured value, and 0.65 to 1.1 for eight in ten. About a quarter of those were measured as diffusivities, which we multiplied by our own heat capacities. For 19 oxide and nitride films the median was 0.8 too, but that range was 0.5 to 1.6, and it predicted the changes between one laboratory's films no better than assuming none. In–Zn and In–Ga–Zn oxides read 0.45 to 0.75, and no oxide of Hf or Zr could be checked. Other temperatures are nearly unchecked, and the cold values can be much lower still, as Si₃N₄'s was at 100 K.", "at_300_k_w_per_m_k": 0.681, "along_x_y_and_z_at_300_k_w_per_m_k": [0.597, 0.729, 0.716], "by_temperature_w_per_m_k": {"100 K": 0.372, "150 K": 0.494, "200 K": 0.577, "250 K": 0.636, "300 K": 0.681, "400 K": 0.74, "500 K": 0.777, "600 K": 0.8}}, "dielectric_response": {"method": "Perturbation theory in r²SCAN+rVV10 by our DFT code, on a shifted 2×2×2 mesh, with the ions' part from the harmonic modes at Γ. One soft mode can dominate that part in a cell.", "known_error": "These weren't themselves checked against measurements. In 356 oxide cells both constants were a median 2% above those of a method in VASP, whose static constant erred by about 25% against measured oxides. That one was 1.6 to 1.8 times too high for five of nine films with much La or Zr, and only 0.4 to 0.6 of the four highest measured constants, those of Nb₂O₅, SrTa₂O₆, LaLuO₃ and a bismuth borate.", "electronic_dielectric_constant": 2.53, "static_dielectric_constant": 6.96, "mean_born_charges_e": {"Al": 2.66, "Ba": 2.61, "O": -1.73, "Si": 3.1, "Zn": 2.0}}, "run_times": ["r²SCAN+rVV10 relaxation, perturbation theory with a field and Allen–Feldman sums in our DFT code (103 atoms): 569 s on 16 vCPUs (AMD EPYC)."]}